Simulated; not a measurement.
{"formula": "Ba3DyRu2O9", "space_group": "P6_3/mmc", "property": "altermagnetism and spin splitting", "method": {"name": "r²SCAN", "program": "our DFT code", "known_error": "Its classing of a given order agreed with a second analysis for all 137 antiferromagnets in our tests, so it is as sure as the calculated order and structure."}, "notes": ["The class leaves out the moments of the 4f electrons that are held in the core, and so holds only while those have no order of their own.", "The remaining notes are on the crystal's structure and ground state.", "Dy is calculated as trivalent, with its 4f electrons held in the core, so their moment and levels are left out. Its PAW file is pslibrary's, regenerated with an added f projector that was set by agreement with VASP.", "r²SCAN can choose the wrong magnetic order, or give one to a crystal that really has none."], "caution": "The crystal's structure or ground state is in some doubt; see the notes after the results.", "values": {"is_altermagnet_without_4f_moments": false, "largest_spin_moment_within_a_sphere_without_4f_moments_μB": 1.36, "best_other_order_less_best_altermagnet_meV_per_magnetic_atom": -92}, "structure": {"cell": {"a": 5.911, "c": 14.463}, "sites": [["Ba", "2b", 0, 0, 0.25], ["Ba", "4f", "1/3", "2/3", 0.0982], ["Dy", "2a", 0, 0, 0], ["Ru", "4f", "1/3", "2/3", 0.6617], ["O", "6h", 0.5111, 0.0222, 0.25], ["O", "12k", 0.1758, 0.3516, 0.5886]], "relaxed_in": "r²SCAN", "starting_structure": "a measured one from the Crystallography Open Database"}, "ground_state": {"method": "r²SCAN", "program": "our DFT code", "energy_above_hull_meV_per_atom": 0, "magnetic_order_without_4f_moments": "antiferromagnetic"}, "notes_on_the_results": {"notes": ["In the calculated order, spins are parallel out to 2.55 Å, and opposed in all of the Ru–Ru pairs at 5.79 Å and in none at 5.91 Å. The real crystal's pattern can be another.", "It isn't an altermagnet, since an inversion takes one spin's atoms to the other's, which makes the two spins' bands the same at every k-point. Of the orders that were searched, the best altermagnet lies 92 meV per Ru higher. That compares the best order of each sort on the structure and k-points of the search's rougher runs, and so leaves out what each gains by relaxing.", "The remaining notes are on the crystal's structure and ground state.", "Without a U, the gap in r²SCAN of a compound with moments on an open d shell can be several times too narrow.", "The ground state leaves out spin–orbit coupling, which is strong on Ru, and can change or remove the moments, and with them the order and any gap."]}}